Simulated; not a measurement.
{"formula": "Ca3Ce2PaP6", "space_group": "C2/m", "property": "magnetic ground state among collinear orders", "method": {"name": "r²SCAN", "program": "dft", "known_error": "On compounds of Ce, Yb and the actinides in our tests, it told rightly whether a magnet has a net moment or is an antiferromagnet in 29 of 41, and gave moments to 30 of 43 that have no magnetic order. Its competing phases and elements may have used any of our builds. Put on one zero, their energies agreed within 0.13 meV per atom in nine of ten, but about one magnetic run in fifty ended in another state."}, "notes": ["The moments are spins alone, and a site's is that within a sphere whose radius is about 0.4 of its atom's shortest bond.", "The values with spin–orbit coupling rest on a further run, with no atom moved and the spins started along c. All the others leave it out.", "The polarisation is averaged over about 0.1 eV.", "Few compounds of Pa have been made, so a missing competing phase is likelier than usual.", "r²SCAN leaves the 4f electron of trivalent Ce at the Fermi level, which can make an insulator a metal. A partly filled 4f shell has several states in r²SCAN, and a calculation can end in one that is up to 0.1 eV per atom above the lowest.", "r²SCAN can give a metal moments that are too large, or that the real one lacks, and can choose the wrong order.", "The moment on Ce is the spin alone, without the orbital moment, which opposes the spin and is usually larger."], "caution": "Some of these results are doubtful; see the notes after them.", "structure": {"cell": {"a": 7.178, "b": 12.429, "c": 7.082, "beta": 109.78}, "sites": [["Ca", "2a", 0, 0, 0], ["Ca", "4g", 0, 0.3316, 0], ["Ce", "4h", 0, 0.1664, 0.5], ["Pa", "2d", 0, 0.5, 0.5], ["P", "4i", 0.2558, 0, 0.7314], ["P", "8j", 0.2386, 0.339, 0.7332]], "relaxed_in": "r²SCAN", "starting_structure": "a calculated one from the Alexandria database"}, "values": {"magnetic_order": "ferromagnetic", "kind_of_order_is_decided_in_this_method": false, "net_moment_μB_per_formula_unit": 1.0, "magnetisation_T": 0.039, "site_moments_μB": {"Ce": 0.57}, "spin_polarisation_at_fermi_level_percent": 100, "whole_band_gap_of_the_insulating_spin_eV": 1.01, "with_spin_orbit": {"sizes_of_spin_moments_μB": {"Ce": 0.55}, "net_spin_moment_μB_per_formula_unit": 0.97}, "without_it_on_the_same_k_points": {"sizes_of_spin_moments_μB": {"Ce": 0.57}, "net_spin_moment_μB_per_formula_unit": 1.0}, "list_of_orders": [{"order": "parallel spins", "energy_meV_per_magnetic_atom": 0}, {"order": "spins opposed in none of the Ce–Ce pairs at 4.14 Å and all at 7.08 Å", "energy_meV_per_magnetic_atom": 0.2}, {"order": "spins opposed in 1/3 of the Ce–Ce pairs at 4.14 Å and none at 7.08 Å", "energy_meV_per_magnetic_atom": 0.7}, {"order": "spins opposed in 1/3 of the Ce–Ce pairs at 4.14 Å and 1/4 at 7.08 Å", "energy_meV_per_magnetic_atom": 0.8}, {"order": "spins opposed in all of the Ce–Ce pairs at 4.14 Å and half at 7.08 Å", "energy_meV_per_magnetic_atom": 2.0}]}, "ground_state": {"method": "r²SCAN", "program": "dft", "energy_above_hull_meV_per_atom": 2}, "notes_on_the_results": {"notes": ["By their coarse meshes of k-points, the list's energies can be several meV off.", "The magnetic order is undecided, since the lowest states are too close to rank with confidence. One of them has opposed spins and no net moment, and the values are for another.", "This is the lowest state found from 13 collinear starts. The list's distances and energies, per Ce, are from rougher runs with fewer k-points, on the structure relaxed from parallel spins. With the full k-points, and relaxed only where that promised a gain, the best other state lies 0.2 meV per Ce higher. The list leaves out further states, from +0.9 up.", "The ground state's Fermi level lies less than 0.1 eV above a gap of about 0.6 eV, with 1 electron between them for every 12 atoms. It is a half-metal, with its gap in the minority spin. DFT can miss strong correlation in the 5f bands of protactinium, so the real states at the Fermi level may be quite different."]}}